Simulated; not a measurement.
{"formula": "TlC4O2F2", "space_group": "P-1", "property": "Seebeck coefficient against doping and temperature", "of": {"carriers": "electrons"}, "method": {"name": "Boltzmann equation at a constant relaxation time, on HSE06's bands with spin–orbit coupling, as our own script fitted them to its levels and r²SCAN's", "program": "The DFT code and BoltzTraP2 26.3.1", "known_error": "In our only tests with gaps over 1 eV in r²SCAN, on three oxides and TiCoSb, whose gaps reach 2.2 eV, it fell short of all 14 measured coefficients, typically by a third."}, "notes": ["BoltzTraP2 interpolated the bands from 415 k-points that symmetry leaves distinct, and misses further points near the edges by about 2 meV.", "Each mass is that of one parabolic band with as many electrons and the same conductivity or Seebeck coefficient.", "The values without an axis are for grains of all orientations side by side. In so low a symmetry the axes are the conductivity's principal ones, which are found anew at each doping and temperature.", "While one sign of carrier conducts, the coefficient depends on how the relaxation time changes with energy, and not on its length. The second set of values has scattering in proportion to the density of states, which in doped crystals missed measurements by more, nearly always falling short, and sometimes had the wrong sign.", "The highest power factor is sought among the dopings of 10¹⁷ to 10²¹ per cm³ that give the coefficient the carriers' own sign, and leave the Fermi level within 0.5 eV of the gap.", "Doping only moves the Fermi level in the static crystal's bands, which is crude at 10²¹ per cm³. Phonon drag and polarons are left out, and whether the crystal can be so doped or so heated isn't calculated.", "The remaining notes are on the crystal's structure and ground state.", "The gap in r²SCAN is typically 20 to 30% too narrow, by our tests."], "caution": "Some of these results are doubtful; see the notes after them.", "structure": {"cell": {"a": 3.692, "b": 6.804, "c": 10.156, "alpha": 106.77, "beta": 93.74, "gamma": 92.96}, "sites": [["Tl", "2i", 0.1755, 0.2871, 0.0914], ["C", "2i", 0.3844, 0.8856, 0.5819], ["C", "2i", 0.4, 0.7943, 0.4417], ["C", "2i", 0.4643, 0.1912, 0.7979], ["C", "2i", 0.484, 0.0934, 0.6446], ["O", "2i", 0.3353, 0.3637, 0.8352], ["O", "2i", 0.4247, 0.9088, 0.1226], ["F", "2i", 0.2568, 0.7672, 0.656], ["F", "2i", 0.288, 0.5954, 0.3912]], "relaxed_in": "r²SCAN", "starting_structure": "a measured one from the Crystallography Open Database"}, "values": {"net_doping_per_cm3": [1e+18, 1e+19, 1e+20, 1e+21], "seebeck_coefficient_microvolt_per_K": {"300 K": [-507, -311, -134, -25], "600 K": [-595, -398, -207, -48], "900 K": [-641, -443, -248, -69]}, "seebeck_coefficient_with_scattering_by_density_of_states_microvolt_per_K": {"300 K": [-454, -260, -92, 10], "600 K": [-540, -343, -154, -1], "900 K": [-587, -389, -195, -20]}, "seebeck_coefficient_by_axis_microvolt_per_K": {"best conducting": {"300 K": [-505, -309, -132, -20], "600 K": [-591, -393, -202, -40], "900 K": [-635, -436, -241, -62]}, "second": {"300 K": [-510, -314, -137, -42], "600 K": [-605, -408, -218, -72], "900 K": [-661, -463, -269, -94]}, "third": {"300 K": [-512, -316, -137, -13], "600 K": [-597, -400, -206, -26], "900 K": [-635, -436, -239, -43]}}, "conductivity_over_relaxation_time_1e18_per_ohm_m_s": {"300 K": [0.028, 0.28, 2.6, 17], "600 K": [0.025, 0.24, 2.3, 15], "900 K": [0.021, 0.2, 2.0, 13]}, "conductivity_over_relaxation_time_by_axis_1e18_per_ohm_m_s": {"best conducting": {"300 K": [0.051, 0.5, 4.7, 28], "600 K": [0.043, 0.43, 4.1, 25], "900 K": [0.035, 0.35, 3.3, 21]}, "second": {"300 K": [0.019, 0.19, 1.9, 15], "600 K": [0.018, 0.18, 1.7, 14], "900 K": [0.016, 0.16, 1.5, 12]}, "third": {"300 K": [0.014, 0.14, 1.3, 8.4], "600 K": [0.013, 0.12, 1.2, 7.0], "900 K": [0.01, 0.1, 0.98, 5.8]}}, "fermi_level_above_the_conduction_band_bottom_eV": {"300 K": [-0.09, -0.03, 0.06, 0.26], "600 K": [-0.23, -0.11, 0.02, 0.25], "900 K": [-0.41, -0.23, -0.04, 0.23]}, "conductivity_mass_in_electron_masses": {"300 K": [1.0, 1.0, 1.1, 1.6], "600 K": [1.1, 1.2, 1.2, 1.9], "900 K": [1.4, 1.4, 1.4, 2.2]}, "seebeck_mass_in_electron_masses": {"300 K": [1.1, 1.1, 1.1, 0.83], "600 K": [1.1, 1.1, 1.1, 0.8], "900 K": [1.0, 1.0, 1.0, 0.79]}, "highest_power_factor_over_relaxation_time_1e10_W_per_m_K2_s": {"300 K": 4.8, "600 K": 11, "900 K": 14}, "doping_at_that_power_factor_per_cm3": {"300 K": 9e+19, "600 K": 2e+20, "900 K": 2e+20}, "seebeck_coefficient_at_that_power_factor_microvolt_per_K": {"300 K": -139, "600 K": -163, "900 K": -179}, "gap_of_these_bands_eV": 3.97}, "ground_state": {"method": "r²SCAN", "program": "dft", "energy_above_hull_meV_per_atom": 264, "magnetic_order": "none"}, "notes_on_the_results": {"notes": ["The bands are r²SCAN's, corrected by a fit to HSE06's own levels at 56 k-points. Near the edges the fit misses a point that is left out of it by about 15 meV, on average.", "The bands have a gap of 3.97 eV, against a gap of 3.10 eV in r²SCAN with spin–orbit coupling.", "Within 0.3 eV of their bottom, the conduction bands have minima at the zone-boundary point k = (0.5, −0.5, 0) (one valley). Here k is in the reciprocal axes of the conventional cell. Near the valence band's top the fit misses one of HSE06's own levels by 69 meV. Valleys with a barrier of under 15 meV between them count as one."]}, "run_times": {"this_property": ["r²SCAN+SOC single point with band energies, 7 runs (18 atoms, 36 k-points): from 15 s (bands at 14 k-points) to 54 s (bands at 97 k-points) on 16 vCPUs, summing to 4.2 min.", "Gaussian-process model of a hybrid's correction to the bands, 4 runs: 2 to 4 s each on 4 vCPUs (Intel Xeon), summing to 12 s.", "HSE06+SOC single point with band energies, 3 runs (18 atoms, 24 k-points, light settings): from 2.7 min to 3.4 min (both of those: bands at 12 k-points) on 16 vCPUs (Intel Xeon), summing to 8.8 min.", "BoltzTraP2, band interpolation and Boltzmann transport (18 atoms, 9 bands, 415 irreducible k-points): 9 s on 4 vCPUs (Intel Xeon).", "BoltzTraP2, band interpolation and search for valleys (18 atoms, 9 bands, 415 irreducible k-points): 6 s on 4 vCPUs (Intel Xeon).", "Together these used 3.5 vCPU-hours."]}}